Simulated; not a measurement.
{"formula": "Ag2NbF8", "space_group": "C2/m", "property": "magnetic ground state among collinear orders", "method": {"name": "r²SCAN+rVV10", "program": "dft", "known_error": "On oxides and halides that come out as metals without a U in our tests, it told rightly whether a magnet has a net moment or is an antiferromagnet in 25 of 44, and gave moments to 32 of 38 that have no magnetic order. Its competing phases and elements may have used one too. Put on one zero, their energies agreed within 0.13 meV per atom in nine of ten, but about one magnetic run in fifty ended in another state."}, "notes": ["The moments are spins alone, and a site's is that within a sphere whose radius is about 0.4 of its atom's shortest bond.", "A label such as F2 counts that element's sites, in the structure's order.", "Without a U, r²SCAN+rVV10 can turn an insulating oxide or halide with moments into a metal.", "r²SCAN+rVV10 can give a metal moments that are too large, or that the real one lacks, and can choose the wrong order."], "caution": "Some of these results are doubtful; see the notes after them.", "values": {"magnetic_order": "ferromagnetic", "kind_of_order_is_decided_in_this_method": false, "net_moment_μB_per_formula_unit": 1.0, "magnetisation_T": 0.074, "site_moments_μB": {"Ag": 0.31, "F2": 0.16}, "spin_polarisation_at_fermi_level_percent": -100, "whole_band_gap_of_the_insulating_spin_eV": 2.87, "list_of_orders": [{"order": "spins opposed in none of the Ag–Ag pairs at 3.32 Å and all at 4.49 Å", "energy_meV_per_magnetic_atom": 0.0}, {"order": "parallel spins", "energy_meV_per_magnetic_atom": 0}, {"order": "spins opposed in all of the Ag–Ag pairs at 3.32 Å and all at 4.49 Å", "energy_meV_per_magnetic_atom": 7.3}, {"order": "no moments", "energy_meV_per_magnetic_atom": 44}]}, "structure": {"cell": {"a": 9.526, "b": 7.66, "c": 4.448, "beta": 104.84}, "sites": [["Ag", "4i", 0.3638, 0, 0.6803], ["Nb", "2a", 0, 0, 0], ["F", "4i", 0.1262, 0, 0.7317], ["F", "4i", 0.3923, 0, 0.2004], ["F", "8j", 0.1188, 0.1778, 0.2365]], "relaxed_in": "r²SCAN+rVV10", "starting_structure": "a calculated one from the Alexandria database"}, "ground_state": {"method": "r²SCAN+rVV10", "program": "dft", "energy_above_hull_meV_per_atom": 41}, "notes_on_the_results": {"notes": ["By their coarse meshes of k-points, the list's energies can be several meV off.", "The polarisation is averaged over about 0.1 eV, and is negative since it favours the minority spin.", "The magnetic order is undecided, since the lowest states are too close to rank with confidence. One of them has opposed spins and no net moment, and the values are for another. The pairs that F bridges at over 140° are Ag–F–Ag at 4.45 Å (167°).", "This is the lowest state found from 15 collinear starts. The list's distances and energies, per Ag, are from rougher runs with fewer k-points, on the structure relaxed from parallel spins. With the full k-points, and relaxed only where that promised a gain, the best other state lies within 0.1 meV per Ag of it.", "The ground state's Fermi level lies about 0.5 eV below a gap of about 2.0 eV, with 1 hole between them for every 11 atoms. It is a half-metal, with its gap in the majority spin."]}}